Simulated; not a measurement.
{"formula": "MgRhIrIn", "space_group": "F-43m", "property": "Bader charges", "method": {"name": "r²SCAN, with Bader's analysis of the density", "program": "our DFT code", "known_error": "In our tests on over 100 crystals, our DFT code's and VASP's mean charges of an element differed by 0.01 e in the median, and by about 0.3 e at most, in perchlorates, where our DFT code's match a calculation with all the electrons."}, "notes": ["A Bader charge is not an oxidation state: in a salt it's usually smaller, and in an alloy it also counts how the atoms share the space.", "Our own script averages the atoms' charges, and gives any maximum of the density on a bond between two like atoms of a non-metal or metalloid to those atoms.", "Electrons between the atoms, as in an electride, count as an atom's unless the density has a maximum there.", "The values leave out spin–orbit coupling."], "values": {"mean_charges_e": {"Mg": 1.62, "Rh": -0.86, "Ir": -1.44, "In": 0.68}, "mean_basin_volumes_Å3": {"Mg": 5.0, "Rh": 19.6, "Ir": 23.4, "In": 14.5}}, "structure": {"cell": {"a": 6.305}, "sites": [["Mg", "4a", 0, 0, 0], ["Rh", "4c", 0.25, 0.25, 0.25], ["Ir", "4d", 0.75, 0.75, 0.75], ["In", "4b", 0.5, 0.5, 0.5]], "relaxed_in": "r²SCAN", "starting_structure": "a calculated one from the Alexandria database"}, "ground_state": {"method": "r²SCAN", "program": "our DFT code", "energy_above_hull_meV_per_atom": 21, "magnetic_order": "none"}, "run_times": {"this_property": ["Our DFT code, r²SCAN single point with Bader charges (4 atoms, 15×15×15 k-mesh): 13 s on 4 vCPUs (AMD EPYC)."]}}